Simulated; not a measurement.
{"formula": "MgTiO3", "space_group": "R-3", "property": "surface energy and band edges", "of": {"face": "(0 1 -1 2)", "termination": "O, with O at 0.13 Å and MgTi at 0.41 Å beneath it as cut"}, "method": {"name": "r²SCAN on a slab, with HSE06 for the band edges that are marked so", "program": "dft", "known_error": "In our tests on ten faces, ionisation energies were on average 0.4 eV off in HSE06 and 0.8 in r²SCAN, and up to 1.1 and 1.7 too low (MgO), and seven faces' affinities 0.3 and 0.4 eV off on average, and up to 0.9 and 1.2; the surface energy is untested."}, "notes": ["The band edges are the crystal's own, and leave out the face's states in the gap.", "The cut breaks 7.2 Mg–O (2.05 Å) and 7.2 Ti–O (1.86 Å) bonds per nm², for the two new faces together.", "The slab is bare and stoichiometric. A learned potential (PET-OMat) chose its cut and starting positions, from which r²SCAN relaxed it, with its middle held. A reconstruction may have been missed.", "The remaining notes are on the crystal's structure and ground state.", "In a wide-gap oxide of Ti, V, Nb, Ta, Mo or W, the gap in r²SCAN is typically 0 to 15% below the measured edge of absorption, by our tests."], "structure": {"cell": {"a": 5.054, "c": 13.879}, "sites": [["Mg", "6c", 0, 0, 0.1454], ["Ti", "6c", 0, 0, 0.356], ["O", "18f", 0.0177, 0.3717, 0.92]], "relaxed_in": "r²SCAN", "starting_structure": "a measured one from the Crystallography Open Database", "slab": {"atoms": 50, "thickness_A": 18.5, "surface_cell": {"a": 5.05, "b": 5.47, "gamma": 90.0}}}, "values": {"surface_energy_J_per_m2": 1.34, "ionisation_energy_eV": 6.89, "electron_affinity_eV": 2.84, "ionisation_energy_hse06_eV": 7.63, "electron_affinity_hse06_eV": 2.32, "gap_at_face_eV": 3.61, "filled_surface_states_above_valence_top_eV": 0.45, "tensile_surface_stress_averaged_over_directions_N_per_m": -0.2, "outer_atoms_move_out_from_slab_middle_A": {"O": -0.05}}, "ground_state": {"method": "r²SCAN", "program": "dft", "energy_above_hull_meV_per_atom": 0, "magnetic_order": "none"}, "run_times": {"this_property": ["The learned potential PET-OMat, first guess at the structure, which DFT may not use (10 atoms): 10 s on 4 vCPUs (Intel Xeon).", "The learned potential PET-OMat, screening and relaxations of candidate slabs, 3 runs (at most 128 atoms): from 41 s (1 face) to 4.3 min (14 faces) on 16 vCPUs, summing to 6.0 min.", "r²SCAN relaxation in a fixed cell, 6 runs (cell with vacuum): from 15 s (30 atoms, 16 k-points, 5 steps) to 2.9 min (60 atoms, 12 k-points, 6 steps) on 16 vCPUs, summing to 5.4 min.", "r²SCAN single point, 5 runs (cell with vacuum): from 7 s (30 atoms, 16 k-points) to 28 s (40 atoms, 12 k-points) on 16 vCPUs (AMD EPYC), summing to 75 s.", "r²SCAN single point, 7 runs: from 3 s (10 atoms, 108 k-points) to 16 s (40 atoms, 6 k-points, cell with vacuum) on 4 vCPUs, summing to 55 s.", "r²SCAN single point with band energies, 3 runs (cell with vacuum): from 14 s (50 atoms, 16 k-points, bands at 14 k-points) to 47 s (60 atoms, 12 k-points, bands at 29 k-points) on 16 vCPUs (AMD EPYC), summing to 1.7 min.", "r²SCAN single point with band energies (10 atoms, 4×4×4 k-mesh, bands at 1 k-point): 2 s on 4 vCPUs (AMD EPYC).", "HSE06 single point with band energies (10 atoms, 4×4×4 k-mesh, bands at 4 k-points): 13 s on 16 vCPUs (Intel Xeon).", "HSE06 single point, 3 runs (cell with vacuum): from 28 s (30 atoms, 9 k-points) to 2.5 min (40 atoms, 6 k-points) on 16 vCPUs (AMD EPYC), summing to 4.4 min.", "Together these used 5.1 vCPU-hours.", "These runs were for 3 cuts of its faces together."]}}